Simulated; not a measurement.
{"formula": "Hf3CrNi12", "space_group": "P4/mmm", "property": "relaxed structure and formation energy", "method": {"name": "r²SCAN", "program": "dft", "known_error": "On magnetic metals in our tests, it missed measured formation enthalpies by 0.08 eV per atom and volumes by 2% on average. Its competing phases and elements may have used any of our builds. Put on one zero, their energies agreed within 0.13 meV per atom in nine of ten, but about one magnetic run in fifty ended in another state."}, "notes": ["A learned potential took the relaxation's first steps, and DFT finished it. No distortion of lower symmetry was looked for, except any that an order of spins or orbitals brings, so the crystal may be unstable against one.", "The values with spin–orbit coupling rest on a further run, with no atom moved and the spins started along c. All the others leave it out.", "The hull is built from a list of measured and predicted phases of these elements, in the same method. Most of those were relaxed by a learned potential and then loosely by DFT, which in a few left the potential's cell as it was.", "In our tests the cohesive energies of 22 transition metals missed by 0.4 eV per atom on average, and a compound carries its elements' errors in proportion.", "The states at the Fermi level are averaged over about 0.1 eV.", "A label such as Hf1 counts that element's sites, in the structure's order.", "Our list of phases has no other structure of this formula, so none was compared.", "r²SCAN puts the magnetic metals Cr, Fe and Co too low in energy beside many of their compounds, so one that has been made can seem unstable, most of all where that element is among its competing phases. In our tests, the formation energies of CoSb, Co₂P, Zr₂Co, HfCo₂, FeGe, FeSi and Cr₃Si lay about 0.1 to 0.2 eV per atom above measured ones, but those of Pt's alloys with Cr or Fe (CrPt₃, FePt, FePt₃ and Fe₃Pt) lay about as far below.", "A non-collinear magnetic order, of which none was calculated, may be lower.", "r²SCAN can give a metal moments that are too large, or that the real one lacks, and can choose the wrong order."], "caution": "Some of these results are doubtful; see the notes after them.", "structure": {"cell": {"a": 3.663, "c": 14.56}, "sites": [["Hf", "1a", 0, 0, 0], ["Hf", "2g", 0, 0, 0.2568], ["Cr", "1b", 0, 0, 0.5], ["Ni", "1c", 0.5, 0.5, 0], ["Ni", "1d", 0.5, 0.5, 0.5], ["Ni", "2h", 0.5, 0.5, 0.2543], ["Ni", "4i", 0, 0.5, 0.1275], ["Ni", "4i", 0, 0.5, 0.3831]], "relaxed_in": "r²SCAN", "before_relaxation": {"source": "a guess, made by putting other elements into a known structure and scaling its cell", "space_group": "P4/mmm", "cell": {"a": 3.661, "c": 14.695}, "sites": [["Hf", "1a", 0, 0, 0], ["Hf", "2g", 0, 0, 0.2527], ["Cr", "1b", 0, 0, 0.5], ["Ni", "1c", 0.5, 0.5, 0], ["Ni", "1d", 0.5, 0.5, 0.5], ["Ni", "2h", 0.5, 0.5, 0.2506], ["Ni", "4i", 0, 0.5, 0.1252], ["Ni", "4i", 0, 0.5, 0.3761]]}}, "values": {"formation_energy_eV_per_atom": -0.335, "energy_above_hull_meV_per_atom": 41, "cohesive_energy_eV_per_atom": 5.24, "band_gap_eV": 0.0, "states_at_fermi_level_per_eV_per_atom": 0.49, "unenhanced_sommerfeld_coefficient_mJ_per_K2_per_mol_of_atoms": 1.17, "density_g_per_cm3": 10.98, "volume_Å3_per_atom": 12.21, "magnetic_order": "ferromagnetic", "kind_of_order_is_decided_in_this_method": false, "net_moment_μB_per_formula_unit": 2.6, "formation_energy_with_spin_orbit_eV_per_atom": -0.34, "band_gap_with_spin_orbit_eV": 0.0, "states_at_fermi_level_with_spin_orbit_per_eV_per_atom": 0.48, "dimensions_of_bonding": 3, "is_polar": false, "nearest_neighbours_Å": {"Cr–Ni": 2.5, "Ni–Ni": 2.5, "Hf–Ni": 2.59}, "neighbours": {"Hf1 and Hf2": "12 Ni at 2.59 to 2.63 Å [cuboctahedron]", "Cr": "12 Ni (8 at 2.50 and 4 at 2.59 Å) [cuboctahedron]", "Ni1 and Ni3": "4 Hf at 2.59 Å and 8 Ni at 2.60 to 2.62 Å [cuboctahedron]", "Ni2": "8 Ni at 2.50 Å and 4 Cr at 2.59 Å [cuboctahedron]", "Ni4": "8 Ni (4 at 2.59, 2 at 2.60 and 2 at 2.61 Å) and 4 Hf (2 at 2.61 and 2 at 2.63 Å) [cuboctahedron]", "Ni5": "2 Cr at 2.50 Å, 8 Ni (2 at 2.50, 4 at 2.59 and 2 at 2.62 Å) and 2 Hf at 2.60 Å [cuboctahedron]"}, "shortest_distances_of_other_pairs_Å": {"Hf–Cr": 3.54, "Hf–Hf": 3.66, "Cr–Cr": 3.66}, "lowest_mixture_of_other_formulas": [{"formula": "HfNi3", "space_group": "P6_3/mmc", "share_of_atoms": 0.75, "formation_energy_eV_per_atom": -0.501}, {"formula": "Ni", "share_of_atoms": 0.188}, {"formula": "Cr", "share_of_atoms": 0.062}], "energy_above_that_mixture_meV_per_atom": 41}, "notes_on_the_results": {"notes": ["The formation energy is relative to hcp Hf, antiferromagnetic bcc Cr and ferromagnetic fcc Ni.", "The magnetic order is undecided, since the lowest states are too close to rank with confidence."]}, "run_times": {"relaxation_and_ground_state": ["The learned potential PET-OMat, first guess at the structure, which DFT may not use (16 atoms): 10 s on 4 vCPUs (AMD EPYC).", "r²SCAN single point, 5 runs (16 atoms): from 20 s (196 k-points, light settings) to 55 s (256 k-points, spin-polarised, light settings) on 4 vCPUs (Intel Xeon), summing to 3.2 min.", "r²SCAN single point, 10 runs (spin-polarised): from 13 s (32 atoms, 100 k-points, light settings) to 6.0 min (64 atoms, 512 k-points) on 16 vCPUs, summing to 16 min.", "r²SCAN relaxation, 3 runs (spin-polarised): from 22 s (16 atoms, 196 k-points, 5 steps) to 5.2 min (64 atoms, 48 k-points, 4 steps) on 16 vCPUs, summing to 9.0 min.", "r²SCAN single point with band energies (16 atoms, 2,048 k-points, bands at 130 k-points, spin-polarised): 46 s on 16 vCPUs (AMD EPYC).", "r²SCAN single point with density of states (16 atoms, 98 k-points, 784-point k-mesh for the density of states, spin-polarised): 29 s on 16 vCPUs (Intel Xeon).", "r²SCAN+SOC single point with density of states (16 atoms, 98 k-points, 784-point k-mesh for the density of states): 2.0 min on 16 vCPUs (Intel Xeon).", "Together these used 7.8 vCPU-hours."]}}